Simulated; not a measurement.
{"formula": "C4H8CaO10P2", "space_group": "P2/c", "property": "relaxed structure and formation energy", "method": {"name": "r²SCAN+rVV10", "program": "dft", "known_error": "On molecular and organic crystals with hydrogen in our tests, none with a Hubbard U, it put 14 formation energies 0.1 eV per atom below their measured enthalpies, and made volumes 5% too small, on average. Its competing phases and elements may have used any of our builds. Put on one zero, their energies agreed within 0.13 meV per atom in nine of ten, but about one magnetic run in fifty ended in another state."}, "notes": ["The hull is built from a list of measured and predicted phases of these elements, in the same method. Most of those were relaxed by a learned potential and then loosely by DFT, which in a few left the potential's cell as it was.", "The formation energy leaves out zero-point energy, which matters with so much hydrogen.", "An organic compound can lie far above the hull and still keep, since its bonds change only over high barriers.", "The groups are judged by their atoms' distances, and leave out bonds to metals.", "A label such as H1 counts that element's sites, in the structure's order.", "Our list of phases has no other structure of this formula, so none was compared.", "The gap in r²SCAN+rVV10 is typically 20 to 30% too narrow, by our tests."], "structure": {"cell": {"a": 12.824, "b": 5.45, "c": 7.294, "beta": 105.81}, "sites": [["Ca", "2e", 0, 0.1223, 0.25], ["H", "4g", 0.1575, 0.2887, 0.0309], ["H", "4g", 0.2815, 0.3212, 0.5281], ["H", "4g", 0.2926, 0.0549, 0.6711], ["H", "4g", 0.4979, 0.2876, 0.0309], ["C", "4g", 0.285, 0.2542, 0.6706], ["C", "4g", 0.3793, 0.3657, 0.8145], ["P", "4g", 0.1575, 0.3256, 0.7195], ["O", "4g", 0.068, 0.1883, 0.5797], ["O", "4g", 0.1401, 0.3996, 0.2251], ["O", "4g", 0.1702, 0.1991, 0.9187], ["O", "4g", 0.3984, 0.4128, 0.3186], ["O", "4g", 0.4365, 0.2056, 0.9339]], "relaxed_in": "r²SCAN+rVV10", "before_relaxation": {"source": "a measured one from the Crystallography Open Database", "space_group": "P2/c", "cell": {"a": 13.01, "b": 5.516, "c": 7.358, "beta": 106.34}, "sites": [["Ca", "2e", 0, 0.1272, 0.25], ["H", "4g", 0.1605, 0.276, 0.0085], ["H", "4g", 0.2782, 0.316, 0.5432], ["H", "4g", 0.2882, 0.089, 0.6763], ["H", "4g", 0.4846, 0.282, 0.0116], ["C", "4g", 0.2824, 0.2547, 0.6733], ["C", "4g", 0.377, 0.3648, 0.8166], ["P", "4g", 0.1563, 0.3233, 0.7204], ["O", "4g", 0.0691, 0.1821, 0.5821], ["O", "4g", 0.137, 0.4059, 0.2228], ["O", "4g", 0.17, 0.2023, 0.9198], ["O", "4g", 0.396, 0.4177, 0.3229], ["O", "4g", 0.435, 0.2049, 0.9326]]}}, "values": {"formation_energy_eV_per_atom": -1.406, "energy_above_hull_meV_per_atom": 122, "cohesive_energy_eV_per_atom": 4.9, "band_gap_eV": 5.63, "gap_is_direct": false, "least_direct_gap_eV": 5.66, "density_g_per_cm3": 2.15, "volume_Å3_per_atom": 9.81, "magnetic_order": "none", "covalent_groups_of_non_metals_per_formula_unit": {"C2H4O5P": 2}, "dimensions_of_bonding": 2, "is_polar": false, "nearest_neighbours_Å": {"H–O": 1.0, "H–C": 1.09, "C–O": 1.23, "P–O": 1.51, "Ca–O": 2.35}, "neighbours": {"Ca": "8 O (6 at 2.35 to 2.40 and 2 at 2.81 Å)", "H1 and H4": "1 O at 1.00 to 1.01 Å, facing 1 O at 1.61 to 1.63 Å (O–H···O 173 to 177°)", "H2 and H3": "1 C at 1.09 Å", "C1": "2 H at 1.09 Å (108° apart), 1 C at 1.50 Å and 1 P at 1.81 Å (C–C–P 112°)", "C2": "2 O at 1.23 and 1.31 Å (124° apart) and 1 C at 1.50 Å", "P": "3 O (1 at 1.51, 1 at 1.52 and 1 at 1.58 Å) and 1 C at 1.81 Å", "O1": "1 P at 1.51 Å and 2 Ca at 2.35 and 2.40 Å", "O2": "1 P at 1.52 Å and 1 Ca at 2.39 Å", "O3": "1 H at 1.00 Å, 1 P at 1.58 Å and 1 Ca at 2.81 Å", "O4": "1 C at 1.23 Å", "O5": "1 H at 1.01 Å and 1 C at 1.31 Å"}, "shortest_distances_of_other_pairs_Å": {"Ca–Ca": 3.88}, "lowest_mixture_of_other_formulas": [{"formula": "CaH4P2O8", "space_group": "P-1", "share_of_atoms": 0.6, "formation_energy_eV_per_atom": -2.12, "structure_is_from": "the Materials Project"}, {"formula": "H2O", "space_group": "R-3", "share_of_atoms": 0.24, "formation_energy_eV_per_atom": -1.067, "structure_is_from": "the Materials Project"}, {"formula": "C", "share_of_atoms": 0.16}], "energy_above_that_mixture_meV_per_atom": 122}, "measured": ["Measured at 85 K: a = 13.010 Å, b = 5.516 Å, c = 7.358 Å and β = 106.34° (Ślepokura and Lis, Acta Crystallographica C, 2003; COD 2013129). The relaxed volume is 3.2% smaller. In the measured cell, the relaxed fractional coordinates put every atom but H within 0.06 Å of its measured place, and every H within 0.21 Å. A measured place of H is often rough, above all where it was found with X-rays, which hardly see H and put it too near the atom that it is bonded to.", "Measured: volume 10.13 Å³/atom (85 K, diffraction)."], "notes_on_the_results": {"notes": ["DFT reaches this structure both by itself and after a learned potential has taken the relaxation's first steps. No distortion of lower symmetry was looked for, except any that an order of spins or orbitals brings, so the crystal may be unstable against one.", "Through its 8 O, Ca shares edges with 2 Ca and 2 P, and corners with 4 P. Through its 3 O, P shares an edge with 1 Ca, and corners with 2 Ca. That count leaves out C.", "The strongest bonds, judged by their lengths, form layers, and the shortest contact between those is H–O at 1.63 Å. Between atoms other than H it is O–O at 2.63 Å.", "The formation energy is relative to fcc Ca, H₂ molecules, graphite, black P (measured enthalpies usually start from red P or else from white P, which lies higher) and O₂ molecules.", "The relaxed crystal is itself among the listed phases, and the Materials Project or the COD lists a sample in its space group.", "No moments survive from a start with parallel spins.", "The band gap is indirect, from the zone-boundary point k = (0, 0.5, 0) to the zone-boundary point k = (0.5, 0, 0). The least direct gap lies at Γ. Here k is in the reciprocal axes of the conventional cell."]}, "run_times": {"relaxation_and_ground_state": ["The learned potential PET-MAD, first guess at the structure, which DFT may not use (50 atoms): 2.0 min on 4 vCPUs (AMD EPYC).", "r²SCAN+rVV10 single point, 2 runs (50 atoms, 18 k-points, spin-polarised): 13 to 15 s each on 16 vCPUs (AMD EPYC).", "r²SCAN+rVV10 relaxation, 4 runs (50 atoms): from 14 s (12 k-points, 7 steps) to 28 s (18 k-points, 13 steps) on 16 vCPUs (AMD EPYC), summing to 89 s.", "r²SCAN+rVV10 single point with band energies, 2 runs (50 atoms, 24 k-points): 15 s (bands at 41 k-points) and 20 s (bands at 63 k-points) on 16 vCPUs (AMD EPYC).", "Together these used 48 vCPU-minutes."]}}